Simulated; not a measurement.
{"formula": "Pb2CoWO6", "space_group": "C2/m", "property": "relaxed structure and formation energy", "method": {"name": "r²SCAN+U (U = 2.3 eV on Co and 3 eV on W)", "program": "dft", "known_error": "On oxides and halides with a U in our tests, it missed measured formation enthalpies by 0.03 eV per atom and volumes by 1% on average. Its competing phases and elements may have used any of our builds. Put on one zero, their energies agreed within 0.13 meV per atom in nine of ten, but about one magnetic run in fifty ended in another state."}, "notes": ["The values with spin–orbit coupling rest on a further run, with no atom moved and the spins started along c. All the others leave it out. Without spin–orbit coupling, the formation energy of a compound of Pb or Bi is probably too low.", "The hull is built from a list of measured and predicted phases of these elements, in the same method. Most of those were relaxed by a learned potential and then loosely by DFT, which in a few left the potential's cell as it was.", "The energies of the metals with a U, and of O₂, F₂ and Cl₂, each have a shift that is fitted to measured formation enthalpies.", "A label such as O1 counts that element's sites, in the structure's order.", "The formation energy is relative to fcc Pb, Co's fitted energy, W's fitted energy and O₂'s fitted energy.", "Our list of phases has no other structure of this formula, so none was compared.", "Its gap is called direct or indirect in the zone of the magnetic cell, which is twice as large as the crystal's primitive cell and folds its bands.", "The formation energy isn't corrected for spin–orbit coupling.", "In our tests on oxides, the gap in r²SCAN with a U missed measured ones by 0.5 eV on average, and was about as often too wide as too narrow.", "r²SCAN+U can choose the wrong magnetic order, or give one to a crystal that really has none."], "caution": "Some of these results are doubtful; see the notes after them.", "structure": {"cell": {"a": 9.746, "b": 5.647, "c": 5.71, "beta": 125.49}, "sites": [["Pb", "4i", 0.25, 0, 0.7391], ["Co", "2a", 0, 0, 0], ["W", "2d", 0, 0.5, 0.5], ["O", "4i", 0.2623, 0, 0.2042], ["O", "8j", 0.034, 0.2596, 0.2976]], "relaxed_in": "r²SCAN+U (U = 2.3 eV on Co and 3 eV on W)", "before_relaxation": {"source": "a calculated one from the Materials Project", "space_group": "C2/m", "cell": {"a": 9.88, "b": 5.725, "c": 5.78, "beta": 125.62}, "sites": [["Pb", "4i", 0.2505, 0, 0.7407], ["Co", "2a", 0, 0, 0], ["W", "2d", 0, 0.5, 0.5], ["O", "4i", 0.2605, 0, 0.2021], ["O", "8j", 0.0333, 0.259, 0.2957]]}}, "values": {"formation_energy_eV_per_atom": -1.709, "energy_above_hull_meV_per_atom": 19, "band_gap_eV": 2.32, "gap_is_direct": false, "least_direct_gap_eV": 2.51, "density_g_per_cm3": 9.78, "volume_Å3_per_atom": 12.79, "magnetic_order": "antiferromagnetic", "kind_of_order_is_decided_in_this_method": true, "net_moment_μB_per_formula_unit": 0.0, "band_gap_with_spin_orbit_eV": 2.29, "dimensions_of_bonding": 3, "is_polar": false, "nearest_neighbours_Å": {"W–O": 1.92, "Co–O": 2.11, "Pb–O": 2.59}, "neighbours": {"Pb": "12 O at 2.59 to 3.12 Å [distorted PbO₁₂ cuboctahedron]", "Co": "6 O (2 at 2.11 and 4 at 2.12 Å) [CoO₆ octahedron]", "W": "6 O (2 at 1.92 and 4 at 1.93 Å) [WO₆ octahedron]", "O1": "1 W at 1.92 Å, 1 Co at 2.11 Å (W–O–Co 161°) and 3 Pb (1 at 2.59 and 2 at 2.85 Å)", "O2": "1 W at 1.93 Å, 1 Co at 2.12 Å (W–O–Co 165°) and 4 Pb (2 at 2.60 to 2.61 and 2 at 3.03 to 3.07 Å)"}, "shortest_distances_of_other_pairs_Å": {"Pb–W": 3.41, "Pb–Co": 3.44, "Pb–Pb": 3.93, "Co–W": 3.97}, "lowest_mixture_of_other_formulas": [{"formula": "PbWO4", "space_group": "P2_1/c", "share_of_atoms": 0.45, "formation_energy_eV_per_atom": -2.025, "structure_is_from": "the Materials Project"}, {"formula": "Pb5WO8", "space_group": "P2_1/c", "share_of_atoms": 0.35, "formation_energy_eV_per_atom": -1.627, "structure_is_from": "OQMD"}, {"formula": "CoO", "space_group": "P6_3mc", "share_of_atoms": 0.2, "formation_energy_eV_per_atom": -1.233, "structure_is_from": "the Materials Project"}], "energy_above_that_mixture_meV_per_atom": 19}, "notes_on_the_results": {"notes": ["A learned potential took the relaxation's first steps, and DFT finished it. Its relaxation looked for no distortion of lower symmetry, except any that an order of spins or orbitals brings. A separate calculation of its harmonic phonons, in the same method, gave an imaginary mode. That may mean that the crystal would distort at 0 K, but in a metal or a magnet it can also be only an error of that calculation. These values are for the structure as given.", "Through its 12 O, Pb shares faces with 6 Pb, 4 Co and 4 W, and corners with 12 Pb. Through its 6 O, Co shares faces with 8 Pb, and corners with 6 W. Through its 6 O, W shares faces with 8 Pb, and corners with 6 Co.", "The CoO in the mixture lies 4 meV per atom below its usual form, which is in space group Fm-3m (COD 1533087).", "The relaxed crystal is itself among the listed phases, one from the Materials Project, and the Materials Project or the COD lists a sample in its space group.", "Occupations of the d shells' natural orbitals, out of 1 for each spin, with U = 2.3 eV on Co and 3 eV on W: Co, majority 1.00 × 3, 0.99 × 2 and minority 0.99 × 2, 0.11, 0.10, 0.04; W, 0.40, 0.39, 0.34 × 2, 0.33 in both spins.", "The electrons with a U may settle in several states, and this is the lowest that a search found in this cell."]}, "run_times": {"relaxation_and_ground_state": ["r²SCAN+U single point, 10 runs: from 6 s (10 atoms, 4×4×4 k-mesh, light settings) to 34 s (10 atoms, 384 k-points, spin-polarised) on 4 vCPUs, summing to 2.7 min.", "r²SCAN+U single point, 5 runs (spin-polarised): from 7 s (20 atoms, 24 k-points, light settings) to 30 s (20 atoms, 192 k-points) on 16 vCPUs (AMD EPYC), summing to 66 s.", "r²SCAN+U single point (20 atoms, 24 k-points, spin-polarised, light settings): 3 s on one H100 GPU.", "r²SCAN+U search for the lowest filling of the orbitals, 2 runs (spin-polarised, light settings): 15 s (20 atoms, 15 k-points) and 82 s (10 atoms, 3×3×3 k-mesh) on 4 vCPUs (Intel Xeon).", "r²SCAN+U relaxation (10 atoms, 4×4×4 k-mesh, spin-polarised, 6 steps): 26 s on 4 vCPUs (Intel Xeon 6975P-C).", "r²SCAN+U single point with band energies (20 atoms, 192 k-points, bands at 87 k-points, spin-polarised): 34 s on 16 vCPUs (AMD EPYC).", "r²SCAN+U single point with band energies, 2 runs (20 atoms, spin-polarised): 39 s (24 k-points, bands at 11 k-points) and 63 s (192 k-points, bands at 27 k-points) on 4 vCPUs (Intel Xeon).", "r²SCAN+U+SOC single point with band energies (20 atoms, 24 k-points, bands at 11 k-points): 73 s on 16 vCPUs (AMD EPYC).", "Together these used 72 vCPU-minutes and 3 s of an H100."]}}